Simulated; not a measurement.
{"formula": "FrAcPo2", "space_group": "R-3m", "property": "refractive index and optical absorption", "method": {"name": "r²SCAN+rVV10 by independent particles, moved to HSE06's gap, without excitons, local fields, phonons or spin–orbit coupling", "program": "dft", "known_error": "In our tests on 54 crystals with direct gaps over 1.2 eV, it missed the refractive index measured below the gap by 3% on average, while Abbe numbers were about a quarter too high, and absorption near the edge was often only half the measured."}, "notes": ["If p, d or f levels of Po form a band edge, spin–orbit coupling mixes them, which can shrink the spread between polarisations.", "The onsets share the error of HSE06's gap. We have no test against measurement on compounds of Po or At, and in our tests on 56 of Tl, Pb or Bi, HSE06 without spin–orbit coupling missed the measured gap by 0.5 eV on average, and was usually too wide.", "The remaining notes are on the crystal's structure and ground state.", "Nearly all the compounds of Fr and Po from which the hull is built are copies of like elements' compounds, so a missing competing phase is likelier than usual.", "Without spin–orbit coupling, the gap in r²SCAN+rVV10 of a compound of Pb, Bi or Po can be far wider than the real one, as it is in PbTe and Bi₂Te₃.", "With spin–orbit coupling a gap in r²SCAN+rVV10 is usually too narrow, so it needn't be nearer the real one than the gap without."], "caution": "Some of these results are doubtful; see the notes after them.", "values": {"refractive_index_at_long_wavelengths": 2.5, "electronic_permittivity": 6.26, "refractive_index_at_589_nm": 2.87, "refractive_index_at_589_nm_by_polarisation": {"across c": 2.93, "along c": 2.75}, "birefringence_at_long_wavelengths": 0.087, "birefringence_at_589_nm": 0.182, "abbe_number": null, "onset_of_direct_absorption_at_1_per_μm_eV": 2.43, "onset_above_band_gap_eV": 0.21, "onset_of_direct_absorption_at_10_per_μm_eV": 2.59, "direct_absorption_at_589_nm_per_μm": 0, "efficiency_of_an_ideal_solar_cell_0.5_μm_thick_by_direct_absorption_percent": 13.4}, "structure": {"cell": {"a": 4.959, "c": 27.724}, "sites": [["Fr", "3a", 0, 0, 0], ["Ac", "3b", 0, 0, 0.5], ["Po", "6c", 0, 0, 0.2345]], "relaxed_in": "r²SCAN+rVV10", "starting_structure": "a guess, made by putting other elements into another crystal's structure, with its cell estimated from like compounds, by learned potentials and a fit to DFT's volumes"}, "ground_state": {"method": "r²SCAN+rVV10", "program": "dft", "energy_above_hull_meV_per_atom": 0, "magnetic_order": "none"}, "notes_on_the_results": {"notes": ["Every transition is moved up by 0.19 eV, which makes the least direct gap 2.32 eV, as in HSE06. The band gap in HSE06 is 2.22 eV, and without phonons nothing is absorbed between the two.", "The transition across r²SCAN+rVV10's least direct gap, at Γ, is allowed: its Kane energy 2|p|²/m is 5.56 eV, as a mean over polarisations (8.3 across c and 0.00 along c). That is summed over the 2 transitions within about 0.03 eV of the lowest.", "Some polarisation reaches 1 per μm at 2.38 eV, and at 2.51 eV all of them do, a spread of 0.13 eV. By axis, it is first reached at 2.38 eV across c and 2.51 eV along c.", "Up to 9 eV, the mean ε₂, smoothed by 0.1 eV, has peaks of 8.3 at 3.1 eV and 9.6 at 5.2 eV.", "The mean index rises by 0.6821 from 656 to 486 nm, for an Abbe number of 2.7, which doesn't count, since the crystal absorbs at or near those wavelengths.", "Sunlight (AM1.5G) offers 10.3 mA/cm² above the band gap of 2.22 eV, of which a film 500 nm thick on a mirror, with no reflection at its front, absorbs 7.6 by direct transitions. With only the radiative loss of a perfect absorber with that gap, a film's efficiency would be 13.4%.", "Spin–orbit coupling, which is left out, narrows the least direct gap by 0.83 eV, and may move the onsets by as much. The absorption at 589 nm could then be much stronger. A solar cell's efficiency could be far from this one."]}, "run_times": {"this_property": ["HSE06 single point with band energies (4 atoms, 49 k-points, bands at 5 k-points): 31 s on 16 vCPUs (AMD EPYC).", "r²SCAN+rVV10 single point with independent-particle optics, 2 runs (4 atoms, 100 k-points): 12 s (1 k-point for the optics, 23 empty bands) and 5.1 min (45 empty bands, k·p interpolation between the k-points) on 4 vCPUs (AMD EPYC).", "Together these used 29 vCPU-minutes."]}}